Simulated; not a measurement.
{"material": "amorphous SiO₂/largely crystalline HfO₂ with an oxide layer of 50% B and 50% Pa, at 3.6×10¹⁴ cations/cm²", "family": "thinner and thicker dipole layers between amorphous silica and largely crystalline hafnia", "design": {"dopant": "Pa", "codopant": "B", "share": 50, "cations": 4}, "added_cations_1e14_per_cm2": {"B": 1.81, "Pa": 1.81}, "method": "Learned potentials made this structure. NEP89 quenched the two films, and PET-MAD relaxed them, and then, with every mass set to 25 u, melted the middle of the stack at 5000 K, held it at 3200 K for 4.5 ps, cooled it to 1400 K in 9 ps and then to 100 K, and relaxed it. r²SCAN at 500 eV (PAW, Γ point, dipole correction) then relaxed it for up to 12 steps, towards 0.12 eV/Å. Atoms tagged 0 stayed where the potentials put them, and those tagged 2 moved as one body. The undoped stacks' and crystalline oxides' values were calculated beforehand in the DFT code, with the same PAW files. A threshold shift is the vacuum step of a blank, which is the same stack with a layer of HfO₂, less this stack's. The blank's layer has as many cations as this one. What HSE06 adds to the blank is taken from a blank with eight. No cell was tested for whether bonds still join the silica to the hafnia.", "check_against_measurements": "At this dose the method failed its check. With La, Al and Y, mean shifts from the blank were 0.165 V off, where predicting no shift gives 0.166, though the three came out in the measured order. From the stack with no layer, which wasn't the check's zero, they were 0.05 V off. The measured values were interpolated or scaled from other doses, and the other elements and quantities are unchecked at this one. No measured shift was compared for B. No measured shift was compared for Pa.", "limits": "There is no silicon channel, gate metal or fixed charge, and the layer was put at the interface by hand. The potentials have no explicit long-range electrostatics. PET-MAD's energies favour large dipoles more than r²SCAN's do, so it probably exaggerates differences between layers. The slab's free faces can set its gap. The melt's height is fixed by an assumed volume for each oxide, which the added thickness mostly repeats.", "note": "This is one small glass. Its step scatters from glass to glass by 0.6 to 1.2 V, depending on the layer, so only the mean of many is a prediction. A state's shares are as the DFT code divides it among the atoms, and another division would give other shares.", "zero_of_the_shifts": "The blank only adds HfO₂ to HfO₂, which should shift nothing, yet its vacuum step lies 0.21 ± 0.05 V from that of the stack with no layer, for an unknown cause. So the zero of these shifts is unsure by about that much, and those from the blank were mostly more negative than the measured ones.", "threshold_shift_of_all_cells_V": {"mean": -0.231, "standard_error": 0.065, "cells": 126, "mean_from_the_stack_with_no_layer": -0.014}, "r2SCAN": {"vacuum_step_hafnia_less_silica_eV": -2.289, "slab_gap_eV": 3.478, "highest_filled_state_shares": {"O": 0.94, "Si": 0.01, "Hf": 0.04, "B": 0.0, "Pa": 0.01}, "lowest_empty_state_shares": {"O": 0.11, "Si": 0.0, "Hf": 0.0, "B": 0.0, "Pa": 0.88}, "threshold_shift_V": 0.298, "largest_force_left_eV_per_angstrom": 0.789, "dopants": {"B": {"effective_coordination_number": 2.91, "oxygen_bond_angstrom": 1.373, "share_of_its_oxygens_on_Si": 0.0, "share_of_its_oxygens_on_Hf": 1.0}, "Pa": {"effective_coordination_number": 4.96, "oxygen_bond_angstrom": 2.141, "share_of_its_oxygens_on_Si": 0.78, "share_of_its_oxygens_on_Hf": 0.22}}, "Si_O_Si_bridges": 38, "oxygens_on_one_Si": 20, "O_O_bonds": 0}, "structure_from_the_learned_potentials": {"cell_angstrom": [10.5, 10.5, 28.0], "elements": "O O O Si O Si O Si O O O Si Si O Si O Si O O Si O O O Si Si O O O Si Si O Si O Si O Si O Si O Si O O Si O Si O O O O Si O O O O O O O O O O Si O Si O Si O O O O O Si O Hf Hf O Hf O O O O O O Hf O Hf Hf O Hf O Hf O O O O O Hf Hf Hf O O Hf O Hf O O O O Hf Hf O O O Hf O O O Hf O O Hf O O O Hf O O O O O O Hf O Hf O O O Hf O O Hf O O Hf O B O O O Pa O O O Pa O B O", "tags": "111010011010001111101001000000111001010101100100101101010011110010001110222112122122121111221112111212121121212122121122212221212111212212121221111111111111", "positions_angstrom": [[2.304, 5.6, 9.955], [6.361, 8.688, 9.726], [4.5, 0.346, 10.026], [3.048, 6.274, 8.677], [5.827, 6.028, 10.141], [3.704, 4.766, 6.212], [3.866, 1.414, 7.722], [6.499, 9.081, 11.305], [8.32, 5.598, 13.666], [5.513, 8.206, 5.597], [6.316, 4.883, 12.399], [8.765, 9.824, 6.53], [5.03, 0.634, 8.539], [2.208, 0.648, 5.773], [9.427, 6.749, 13.976], [6.777, 0.156, 11.643], [5.678, 7.337, 9.202], [0.069, 2.134, 11.934], [8.477, 1.642, 10.044], [8.962, 6.721, 6.721], [2.722, 6.003, 13.536], [8.94, 5.704, 8.001], [10.147, 10.12, 5.685], [1.336, 5.107, 13.395], [7.987, 1.631, 8.516], [7.657, 6.452, 5.75], [0.04, 3.918, 9.158], [5.44, 9.821, 7.648], [5.764, 9.775, 6.04], [8.961, 4.293, 8.797], [10.057, 8.794, 10.095], [7.22, 2.315, 14.956], [2.061, 3.027, 10.446], [3.611, 1.467, 6.122], [2.461, 5.691, 5.609], [6.471, 4.693, 10.781], [8.666, 0.412, 7.72], [1.304, 1.683, 11.017], [1.766, 6.825, 7.856], [0.839, 9.654, 9.438], [6.324, 6.992, 7.794], [7.975, 4.493, 10.125], [2.649, 9.793, 15.027], [6.371, 1.542, 8.589], [6.106, 6.777, 6.189], [10.018, 7.532, 12.643], [8.414, 3.063, 7.867], [5.112, 5.533, 5.786], [2.076, 8.983, 10.287], [1.471, 6.856, 6.247], [7.831, 8.228, 11.684], [2.539, 0.939, 11.739], [4.819, 0.511, 5.445], [1.652, 3.662, 14.08], [8.879, 8.308, 7.126], [5.938, 6.405, 14.716], [3.632, 4.993, 7.832], [3.628, 3.132, 5.799], [0.245, 5.867, 14.347], [0.724, 0.712, 9.854], [9.406, 8.644, 11.626], [8.054, 2.177, 13.605], [1.202, 9.896, 6.192], [1.726, 8.403, 5.712], [6.786, 5.229, 13.896], [1.096, 9.805, 7.796], [4.09, 7.516, 8.875], [7.354, 10.024, 5.713], [6.589, 3.884, 14.905], [0.799, 4.909, 11.844], [1.227, 4.419, 10.329], [10.402, 6.494, 5.979], [4.265, 9.433, 22.121], [9.522, 9.428, 22.133], [5.412, 0.68, 22.555], [2.482, 9.64, 18.302], [1.677, 4.346, 18.886], [0.486, 2.428, 20.736], [7.844, 2.39, 16.49], [5.737, 5.932, 20.736], [5.408, 4.183, 22.55], [7.771, 9.654, 16.76], [4.261, 5.93, 22.12], [8.268, 2.429, 20.55], [5.919, 0.268, 16.91], [1.603, 0.68, 21.018], [4.142, 0.235, 18.145], [7.035, 7.676, 16.338], [1.804, 0.824, 18.949], [8.578, 5.727, 18.416], [0.488, 9.43, 20.738], [8.263, 5.932, 20.549], [0.055, 8.813, 18.126], [7.484, 5.632, 16.799], [4.986, 6.26, 17.435], [1.598, 7.679, 21.014], [3.159, 2.812, 14.944], [3.398, 2.233, 18.378], [6.188, 1.084, 15.093], [2.972, 0.685, 22.494], [8.493, 2.331, 18.364], [0.165, 7.675, 22.548], [3.204, 5.817, 18.304], [5.407, 7.681, 22.551], [1.73, 9.723, 13.682], [7.052, 0.694, 18.791], [8.226, 0.681, 22.511], [3.777, 6.541, 15.132], [4.262, 2.43, 22.123], [3.635, 8.508, 14.618], [3.011, 5.927, 20.531], [5.014, 2.324, 17.112], [1.599, 4.178, 21.016], [3.016, 9.441, 20.533], [10.377, 6.436, 17.976], [5.743, 9.433, 20.741], [5.718, 4.355, 17.034], [4.123, 4.433, 15.716], [2.968, 4.182, 22.489], [9.52, 2.426, 22.133], [0.483, 5.927, 20.733], [7.727, 7.605, 18.502], [8.222, 7.681, 22.506], [6.853, 4.181, 21.032], [0.165, 4.177, 22.55], [2.468, 6.364, 16.591], [3.015, 2.428, 20.532], [4.272, 4.108, 18.601], [2.969, 7.682, 22.483], [7.244, 4.1, 18.845], [8.732, 9.652, 18.459], [1.824, 2.875, 17.129], [9.517, 5.926, 22.132], [5.438, 8.87, 16.533], [8.222, 4.18, 22.506], [8.272, 9.438, 20.55], [8.775, 1.296, 11.951], [0.169, 0.678, 22.553], [1.858, 7.573, 18.845], [6.857, 0.682, 21.035], [5.108, 8.414, 11.874], [5.742, 2.431, 20.742], [6.852, 7.682, 21.033], [8.677, 7.644, 15.114], [0.949, 3.621, 17.931], [4.452, 0.08, 12.977], [2.019, 9.378, 16.456], [5.578, 3.349, 10.573], [3.115, 9.189, 12.132], [9.694, 0.838, 18.508], [10.059, 3.691, 18.011], [4.313, 2.838, 13.368], [4.816, 1.692, 11.741], [9.568, 10.08, 12.316], [0.536, 7.562, 18.21], [3.155, 0.827, 15.293]]}, "structure_after_r2SCAN": {"cell_angstrom": [10.5, 10.5, 28.0], "elements": "O O O Si O Si O Si O O O Si Si O Si O Si O O Si O O O Si Si O O O Si Si O Si O Si O Si O Si O Si O O Si O Si O O O O Si O O O O O O O O O O Si O Si O Si O O O O O Si O Hf Hf O Hf O O O O O O Hf O Hf Hf O Hf O Hf O O O O O Hf Hf Hf O O Hf O Hf O O O O Hf Hf O O O Hf O O O Hf O O Hf O O O Hf O O O O O O Hf O Hf O O O Hf O O Hf O O Hf O B O O O Pa O O O Pa O B O", "tags": "111010011010001111101001000000111001010101100100101101010011110010001110222112122122121111221112111212121121212122121122212221212111212212121221111111111111", "positions_angstrom": [[2.311, 5.59, 9.943], [6.482, 8.65, 9.685], [4.61, 0.272, 10.046], [3.048, 6.274, 8.677], [5.83, 6.049, 10.14], [3.704, 4.766, 6.212], [3.866, 1.414, 7.722], [6.696, 8.989, 11.259], [8.692, 5.399, 13.488], [5.513, 8.206, 5.597], [6.466, 4.941, 12.355], [8.765, 9.824, 6.53], [5.03, 0.634, 8.539], [2.208, 0.648, 5.773], [9.742, 6.59, 13.868], [7.033, 0.061, 11.555], [5.687, 7.348, 9.185], [0.328, 2.065, 11.976], [8.546, 1.683, 10.015], [8.962, 6.721, 6.721], [2.97, 5.976, 13.164], [8.94, 5.704, 8.001], [10.147, 10.12, 5.685], [1.609, 5.025, 13.246], [7.987, 1.631, 8.516], [7.657, 6.452, 5.75], [0.04, 3.918, 9.158], [5.44, 9.821, 7.648], [5.764, 9.775, 6.04], [8.961, 4.293, 8.797], [10.168, 8.697, 10.032], [7.628, 2.223, 14.692], [2.127, 2.994, 10.265], [3.611, 1.467, 6.122], [2.461, 5.691, 5.609], [6.542, 4.746, 10.739], [8.666, 0.412, 7.72], [1.506, 1.665, 10.964], [1.766, 6.825, 7.856], [0.912, 9.608, 9.41], [6.324, 6.992, 7.794], [8.039, 4.543, 10.134], [3.205, 9.801, 14.932], [6.371, 1.542, 8.589], [6.106, 6.777, 6.189], [10.252, 7.383, 12.522], [8.414, 3.063, 7.867], [5.112, 5.533, 5.786], [2.197, 8.992, 10.211], [1.471, 6.856, 6.247], [8.003, 8.102, 11.636], [2.8, 0.979, 11.64], [4.819, 0.511, 5.445], [2.091, 3.642, 13.959], [8.879, 8.308, 7.126], [6.341, 6.316, 14.615], [3.632, 4.993, 7.832], [3.628, 3.132, 5.799], [0.591, 5.78, 14.283], [0.772, 0.641, 9.924], [9.579, 8.51, 11.573], [8.233, 2.28, 13.219], [1.202, 9.896, 6.192], [1.726, 8.403, 5.712], [7.156, 5.134, 13.774], [1.096, 9.805, 7.796], [4.09, 7.516, 8.875], [7.354, 10.024, 5.713], [6.952, 3.789, 14.772], [0.889, 4.772, 11.802], [1.263, 4.371, 10.249], [10.402, 6.494, 5.979], [5.181, 9.198, 21.697], [10.437, 9.194, 21.709], [6.327, 0.446, 22.131], [3.902, 9.357, 17.934], [2.502, 4.051, 18.465], [1.401, 2.194, 20.313], [8.465, 2.266, 16.117], [6.653, 5.697, 20.312], [6.323, 3.948, 22.126], [8.185, 9.366, 16.509], [5.177, 5.695, 21.697], [9.183, 2.194, 20.126], [6.614, 0.217, 16.729], [2.518, 0.446, 20.595], [5.212, 0.385, 18.211], [7.354, 7.448, 16.321], [2.806, 0.444, 18.53], [9.424, 5.548, 17.998], [1.404, 9.195, 20.314], [9.178, 5.697, 20.126], [0.622, 8.412, 17.71], [8.176, 5.467, 16.495], [5.821, 6.157, 17.332], [2.513, 7.444, 20.591], [3.581, 2.805, 14.873], [4.137, 2.107, 18.033], [6.772, 0.877, 14.825], [3.887, 0.45, 22.07], [9.297, 2.117, 17.942], [1.08, 7.44, 22.124], [3.935, 5.584, 17.767], [6.323, 7.446, 22.128], [2.159, 9.792, 13.688], [7.917, 0.559, 18.438], [9.141, 0.446, 22.088], [4.209, 6.56, 14.562], [5.178, 2.195, 21.699], [4.156, 8.537, 14.334], [3.926, 5.692, 20.108], [5.755, 2.244, 16.743], [2.514, 3.944, 20.592], [3.932, 9.206, 20.109], [11.298, 6.107, 17.583], [6.658, 9.198, 20.318], [6.481, 4.192, 16.913], [4.462, 4.391, 15.862], [3.884, 3.947, 22.065], [10.435, 2.191, 21.709], [1.398, 5.692, 20.309], [8.395, 7.37, 18.262], [9.138, 7.446, 22.082], [7.769, 3.946, 20.608], [1.08, 3.942, 22.127], [3.226, 6.566, 16.195], [3.931, 2.193, 20.108], [5.077, 3.936, 18.392], [3.884, 7.448, 22.06], [8.058, 3.897, 18.458], [9.503, 9.425, 18.013], [2.386, 2.61, 16.728], [10.432, 5.692, 21.708], [5.664, 8.855, 16.811], [9.137, 3.945, 22.082], [9.187, 9.203, 20.127], [9.084, 1.175, 11.806], [1.084, 0.443, 22.129], [2.67, 7.406, 18.439], [7.773, 0.447, 20.612], [5.292, 8.377, 11.841], [6.657, 2.196, 20.318], [7.768, 7.447, 20.609], [8.964, 7.442, 14.997], [1.648, 3.404, 17.566], [4.742, 0.126, 12.827], [2.751, 9.269, 16.367], [5.683, 3.389, 10.524], [3.344, 9.316, 11.963], [10.475, 0.609, 17.827], [10.78, 3.549, 17.682], [4.758, 2.84, 13.309], [5.235, 1.676, 11.672], [9.774, 9.929, 12.288], [1.362, 7.311, 17.796], [3.805, 0.792, 15.255]]}, "run_times": ["melt and quench of 2 cells with the learned potential PET-MAD, 64 runs (156 atoms): 2,902 to 4,770 s each on 4 vCPUs (AMD EPYC).", "r²SCAN relaxation, 127 runs (156 atoms): 248 to 3,036 s each on 16 vCPUs (AMD EPYC, Intel Xeon).", "HSE06 single point, 4 runs (156 atoms): 382 to 562 s each on 16 vCPUs (AMD EPYC)."]}